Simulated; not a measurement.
{"series": "Ions by the loss of O from M(O)Me3, in the gas", "what_changes": "the central atom, M", "about": "These values are gathered from the members' own records, and the series may have further members that aren't given here. A pair of members is compared in the methods that have both. The methods disagree on it if two put it in opposite orders, each by more than any stated margin, and it's otherwise too close to tell if one is within that margin. Signs are counted likewise. A percentage is null where the mean size is within the margin. Agreement between methods doesn't show that they're right.", "quantities": [{"quantity": "the threshold at 0 K of dissociative attachment, with the electron on what is lost, in eV", "methods_and_checks": ["A threshold is the least energy that an electron has to bring for the parts at rest, with no barrier or resonance calculated, and a negative one means that the step gives out energy. Single points in PySCF, in a triple-zeta basis with diffuse functions (quadruple zeta for CCSD(T)), on ωB97X-D3(BJ) structures, with a shared spin–orbit shift and, unless the value is vertical, zero-point energy. A member may never have been made. Each ion has the lowest form that any start reached. Other isomers weren't searched for, and may lie lower. Thresholds of attachment aren't checked against measurements."], "members": [{"member": "e⁻ + V(O)Me3 → VMe3 + O⁻", "note": "ωB97M-V is 0.96 eV from CCSD(T) for this value, so the main value is unsure. CCSD(T) is unsure, since its triples move it by 1.25 eV for this value.", "ωB97M-V": 4.79, "PBE0-D3(BJ)": 4.96, "r²SCAN-D4": 5.64, "B2GP-PLYP-D3(BJ)": 5.95, "CCSD(T)": 5.75}, {"member": "e⁻ + Nb(O)Me3 → NbMe3 + O⁻", "note": "ωB97M-V is 0.37 eV from CCSD(T) for this value, so the main value is unsure.", "ωB97M-V": 6.49, "PBE0-D3(BJ)": 6.48, "r²SCAN-D4": 6.67, "B2GP-PLYP-D3(BJ)": 6.92, "CCSD(T)": 6.85}, {"member": "e⁻ + Ta(O)Me3 → TaMe3 + O⁻", "note": "The triplet of TaMe3 lies too close to its singlet to be sure of its spin. In ωB97M-V, TaMe3 is a mixture of spins (⟨S²⟩ is 0.27, against 0.00 for a pure singlet), and no energy is corrected for that.", "ωB97M-V": 7.07, "PBE0-D3(BJ)": 7.16, "r²SCAN-D4": 7.26, "B2GP-PLYP-D3(BJ)": 7.46, "CCSD(T)": 7.33}], "agreement": {"margin": 0.05, "all methods": {"on_each_member's_sign": {"agree": 3, "disagree": 0}, "on_each_pair's_order": {"agree": 3, "disagree": 0}}, "PBE0-D3(BJ) against ωB97M-V": {"on_each_member's_sign": {"agree": 3, "disagree": 0}, "on_each_pair's_order": {"agree": 3, "disagree": 0}, "mean_difference": 0.0833, "mean_absolute_difference_as_percent_of_the_mean_size": 1.5, "mean_absolute_difference_in_changes_between_members_as_percent_of_their_mean_size": 7.9}, "r²SCAN-D4 against ωB97M-V": {"on_each_member's_sign": {"agree": 3, "disagree": 0}, "on_each_pair's_order": {"agree": 3, "disagree": 0}, "mean_difference": 0.407, "mean_absolute_difference_as_percent_of_the_mean_size": 6.6, "mean_absolute_difference_in_changes_between_members_as_percent_of_their_mean_size": 29.4}, "B2GP-PLYP-D3(BJ) against ωB97M-V": {"on_each_member's_sign": {"agree": 3, "disagree": 0}, "on_each_pair's_order": {"agree": 3, "disagree": 0}, "mean_difference": 0.66, "mean_absolute_difference_as_percent_of_the_mean_size": 10.8, "mean_absolute_difference_in_changes_between_members_as_percent_of_their_mean_size": 33.8}, "CCSD(T) against ωB97M-V": {"on_each_member's_sign": {"agree": 3, "disagree": 0}, "on_each_pair's_order": {"agree": 3, "disagree": 0}, "mean_difference": 0.527, "mean_absolute_difference_as_percent_of_the_mean_size": 8.6, "mean_absolute_difference_in_changes_between_members_as_percent_of_their_mean_size": 30.7}}}, {"quantity": "the threshold at 0 K of dissociative ionisation, in eV", "methods_and_checks": ["A threshold is the least energy that an electron has to bring for the parts at rest, with no barrier or resonance calculated, and a negative one means that the step gives out energy. Single points in PySCF, in a triple-zeta basis with diffuse functions (quadruple zeta for CCSD(T)), on ωB97X-D3(BJ) structures, with a shared spin–orbit shift and, unless the value is vertical, zero-point energy. A member may never have been made. Each ion has the lowest form that any start reached. Other isomers weren't searched for, and may lie lower. The check that follows covers only the members that are marked as within it. On 16 measured thresholds of dissociative ionisation (of halomethanes, three hydrides and three carbonyls), ωB97M-V is off by a mean of 0.25 eV (2.1%), which passes the limit of 3% that was set beforehand, as do its trends."], "members": [{"member": "e⁻ + V(O)Me3 → VMe3⁺ (rearranged) + O + 2 e⁻", "note": "VMe3⁺ has 2 new V–H contacts at a bonding distance (2.03, 2.05 Å) and 1 new C–C contact at a bonding distance (1.53 Å). So this value isn't comparable with an intact ion's. ωB97M-V is 1.00 eV from CCSD(T) for this value, so the main value is unsure. CCSD(T) is unsure, since its triples move it by 1.70 eV for this value.", "ωB97M-V": 12.77, "PBE0-D3(BJ)": 12.81, "r²SCAN-D4": 13.86, "B2GP-PLYP-D3(BJ)": 13.82, "CCSD(T)": 13.77}, {"member": "e⁻ + Nb(O)Me3 → NbMe3⁺ + O + 2 e⁻", "ωB97M-V": 14.36, "PBE0-D3(BJ)": 14.21, "r²SCAN-D4": 14.44, "B2GP-PLYP-D3(BJ)": 14.62, "CCSD(T)": 14.69}, {"member": "e⁻ + Ta(O)Me3 → TaMe3⁺ + O + 2 e⁻", "ωB97M-V": 14.76, "PBE0-D3(BJ)": 14.58, "r²SCAN-D4": 14.8, "B2GP-PLYP-D3(BJ)": 14.96, "CCSD(T)": 15.0}], "agreement": {"margin": 0.05, "all methods": {"on_each_member's_sign": {"agree": 3, "disagree": 0}, "on_each_pair's_order": {"agree": 3, "disagree": 0}}, "PBE0-D3(BJ) against ωB97M-V": {"on_each_member's_sign": {"agree": 3, "disagree": 0}, "on_each_pair's_order": {"agree": 3, "disagree": 0}, "mean_difference": -0.0967, "mean_absolute_difference_as_percent_of_the_mean_size": 0.9, "mean_absolute_difference_in_changes_between_members_as_percent_of_their_mean_size": 11.1}, "r²SCAN-D4 against ωB97M-V": {"on_each_member's_sign": {"agree": 3, "disagree": 0}, "on_each_pair's_order": {"agree": 3, "disagree": 0}, "mean_difference": 0.403, "mean_absolute_difference_as_percent_of_the_mean_size": 2.9, "mean_absolute_difference_in_changes_between_members_as_percent_of_their_mean_size": 52.8}, "B2GP-PLYP-D3(BJ) against ωB97M-V": {"on_each_member's_sign": {"agree": 3, "disagree": 0}, "on_each_pair's_order": {"agree": 3, "disagree": 0}, "mean_difference": 0.503, "mean_absolute_difference_as_percent_of_the_mean_size": 3.6, "mean_absolute_difference_in_changes_between_members_as_percent_of_their_mean_size": 42.7}, "CCSD(T) against ωB97M-V": {"on_each_member's_sign": {"agree": 3, "disagree": 0}, "on_each_pair's_order": {"agree": 3, "disagree": 0}, "mean_difference": 0.523, "mean_absolute_difference_as_percent_of_the_mean_size": 3.7, "mean_absolute_difference_in_changes_between_members_as_percent_of_their_mean_size": 38.2}}}, {"quantity": "the threshold at 0 K of dissociative attachment, with the electron on what remains, in eV", "methods_and_checks": ["A threshold is the least energy that an electron has to bring for the parts at rest, with no barrier or resonance calculated, and a negative one means that the step gives out energy. Single points in PySCF, in a triple-zeta basis with diffuse functions (quadruple zeta for CCSD(T)), on ωB97X-D3(BJ) structures, with a shared spin–orbit shift and, unless the value is vertical, zero-point energy. A member may never have been made. Each ion has the lowest form that any start reached. Other isomers weren't searched for, and may lie lower. Thresholds of attachment aren't checked against measurements."], "members": [{"member": "e⁻ + V(O)Me3 → VMe3⁻ + O", "note": "ωB97M-V is 0.85 eV from CCSD(T) for this value, so the main value is unsure. CCSD(T) is unsure, since its triples move it by 1.49 eV for this value.", "ωB97M-V": 5.17, "PBE0-D3(BJ)": 5.28, "r²SCAN-D4": 6.13, "B2GP-PLYP-D3(BJ)": 6.29, "CCSD(T)": 6.02}, {"member": "e⁻ + Nb(O)Me3 → NbMe3⁻ + O", "note": "CCSD(T) is unsure, since its triples move it by 0.62 eV for this value.", "ωB97M-V": 7.25, "PBE0-D3(BJ)": 7.13, "r²SCAN-D4": 7.42, "B2GP-PLYP-D3(BJ)": 7.63, "CCSD(T)": 7.48}, {"member": "e⁻ + Ta(O)Me3 → TaMe3⁻ + O", "note": "The methods disagree on the spin of TaMe3⁻: the quartet is lower in PBE0-D3(BJ) and r²SCAN-D4, by up to 0.04 eV. The relaxed TaMe3⁻ is taken as the doublet in every method. In the reference determinant of B2GP-PLYP-D3(BJ), TaMe3⁻ is a mixture of spins (⟨S²⟩ is 1.17, against 0.75 for a pure doublet), which makes B2GP-PLYP-D3(BJ) less sure.", "ωB97M-V": 8.32, "PBE0-D3(BJ)": 8.29, "r²SCAN-D4": 8.55, "B2GP-PLYP-D3(BJ)": 8.64, "CCSD(T)": 8.27}], "agreement": {"margin": 0.05, "all methods": {"on_each_member's_sign": {"agree": 3, "disagree": 0}, "on_each_pair's_order": {"agree": 3, "disagree": 0}}, "PBE0-D3(BJ) against ωB97M-V": {"on_each_member's_sign": {"agree": 3, "disagree": 0}, "on_each_pair's_order": {"agree": 3, "disagree": 0}, "mean_difference": -0.0133, "mean_absolute_difference_as_percent_of_the_mean_size": 1.3, "mean_absolute_difference_in_changes_between_members_as_percent_of_their_mean_size": 7.3}, "r²SCAN-D4 against ωB97M-V": {"on_each_member's_sign": {"agree": 3, "disagree": 0}, "on_each_pair's_order": {"agree": 3, "disagree": 0}, "mean_difference": 0.453, "mean_absolute_difference_as_percent_of_the_mean_size": 6.6, "mean_absolute_difference_in_changes_between_members_as_percent_of_their_mean_size": 25.1}, "B2GP-PLYP-D3(BJ) against ωB97M-V": {"on_each_member's_sign": {"agree": 3, "disagree": 0}, "on_each_pair's_order": {"agree": 3, "disagree": 0}, "mean_difference": 0.607, "mean_absolute_difference_as_percent_of_the_mean_size": 8.8, "mean_absolute_difference_in_changes_between_members_as_percent_of_their_mean_size": 25.4}, "CCSD(T) against ωB97M-V": {"on_each_member's_sign": {"agree": 3, "disagree": 0}, "on_each_pair's_order": {"agree": 3, "disagree": 0}, "mean_difference": 0.343, "mean_absolute_difference_as_percent_of_the_mean_size": 5.4, "mean_absolute_difference_in_changes_between_members_as_percent_of_their_mean_size": 28.6}}}]}